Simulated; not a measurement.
{"formula": "Mg9Pd11Ga4", "space_group": "Cmmm", "property": "relaxed structure and formation energy", "method": {"name": "r²SCAN", "program": "dft", "known_error": "On alloys and other crystals with few anions or none in our tests, it missed measured formation enthalpies by 0.05 eV per atom and volumes by 1.5% on average. Its competing phases and elements may have used any of our builds. Put on one zero, their energies agreed within 0.13 meV per atom in nine of ten, but about one magnetic run in fifty ended in another state."}, "notes": ["A learned potential took the relaxation's first steps, and DFT finished it. No distortion of lower symmetry was looked for, except any that an order of spins or orbitals brings, so the crystal may be unstable against one.", "The hull is built from a list of measured and predicted phases of these elements, in the same method. Most of those were relaxed by a learned potential and then loosely by DFT, which in a few left the potential's cell as it was.", "In our tests the cohesive energies of 22 transition metals missed by 0.4 eV per atom on average, and a compound carries its elements' errors in proportion.", "The states at the Fermi level are averaged over about 0.1 eV.", "A label such as Mg1 counts that element's sites, in the structure's order.", "The formation energy is relative to hcp Mg, fcc Pd (ferromagnetic in r²SCAN, unlike the real metal; the moments lower that metal by about 10 meV per Pd atom) and α-Ga.", "Our list of phases has no other structure of this formula, so none was compared."], "values": {"formation_energy_eV_per_atom": -0.667, "energy_above_hull_meV_per_atom": 21, "cohesive_energy_eV_per_atom": 3.66, "band_gap_eV": 0.0, "states_at_fermi_level_per_eV_per_atom": 0.28, "unenhanced_sommerfeld_coefficient_mJ_per_K2_per_mol_of_atoms": 0.67, "density_g_per_cm3": 7.3, "volume_Å3_per_atom": 15.82, "magnetic_order": "none", "dimensions_of_bonding": 3, "is_polar": false, "nearest_neighbours_Å": {"Pd–Ga": 2.54, "Mg–Pd": 2.71, "Mg–Ga": 2.79}, "neighbours": {"Mg1": "4 Ga at 2.79 Å, 2 Mg at 2.99 Å and 8 Pd (4 at 3.00 and 4 at 3.16 Å)", "Mg2 and Mg3": "8 Pd at 2.71 to 3.00 Å, 1 Ga at 2.85 to 2.88 Å and 3 Mg at 2.95 to 3.14 Å", "Pd1": "8 Mg at 2.72 Å and 4 Pd (2 at 2.99 and 2 at 3.21 Å) [distorted cuboctahedron]", "Pd2 and Pd3": "4 Ga at 2.57 to 2.59 Å, 2 Pd at 2.99 Å and 6 Mg at 3.00 to 3.16 Å", "Pd4": "8 Mg (4 at 2.76 and 4 at 2.78 Å) and 5 Pd (2 at 2.99, 2 at 3.06 and 1 at 3.21 Å)", "Pd5": "2 Ga at 2.54 Å, 6 Mg (2 at 2.71, 2 at 2.76 and 2 at 2.81 Å) and 4 Pd (1 at 2.98, 2 at 2.99 and 1 at 3.06 Å)", "Ga": "6 Pd (2 at 2.54, 2 at 2.57 and 2 at 2.59 Å), 3 Mg (1 at 2.79, 1 at 2.85 and 1 at 2.88 Å) and 2 Ga at 2.99 Å"}, "lowest_mixture_of_other_formulas": [{"formula": "Mg2Pd3Ga", "space_group": "P-3m1", "share_of_atoms": 0.75, "formation_energy_eV_per_atom": -0.717, "structure_is_by_analogy": true}, {"formula": "Mg3Pd2Ga", "space_group": "Fd-3m", "share_of_atoms": 0.25, "formation_energy_eV_per_atom": -0.602, "structure_is_by_analogy": true}], "energy_above_that_mixture_meV_per_atom": 21}, "structure": {"cell": {"a": 12.999, "b": 19.532, "c": 2.99}, "sites": [["Mg", "2a", 0, 0, 0], ["Mg", "8p", 0.1134, 0.2427, 0], ["Mg", "8p", 0.126, 0.4197, 0], ["Pd", "2c", 0.5, 0, 0.5], ["Pd", "4h", 0.2142, 0, 0.5], ["Pd", "4j", 0, 0.1332, 0.5], ["Pd", "4j", 0, 0.3356, 0.5], ["Pd", "8q", 0.2349, 0.3257, 0.5], ["Ga", "8p", 0.1542, 0.0993, 0]], "relaxed_in": "r²SCAN", "before_relaxation": {"source": "a calculated one from the Alexandria database", "space_group": "Cmmm", "cell": {"a": 13.124, "b": 19.683, "c": 3.015}, "sites": [["Mg", "2a", 0, 0, 0], ["Mg", "8p", 0.1142, 0.2416, 0], ["Mg", "8p", 0.1246, 0.4192, 0], ["Pd", "2c", 0.5, 0, 0.5], ["Pd", "4h", 0.2188, 0, 0.5], ["Pd", "4j", 0, 0.1318, 0.5], ["Pd", "4j", 0, 0.3337, 0.5], ["Pd", "8q", 0.2334, 0.326, 0.5], ["Ga", "8p", 0.1548, 0.0988, 0]]}}, "notes_on_the_results": {"notes": ["The relaxed crystal is itself among the listed phases, one from Alexandria.", "No lower state came from starting with parallel spins."]}, "run_times": {"relaxation_and_ground_state": ["The learned potential PET-MAD, first guess at the structure, which DFT may not use (24 atoms): 20 s on 4 vCPUs (AMD EPYC).", "r²SCAN single point (24 atoms, 24 k-points, spin-polarised): 39 s on 4 vCPUs (Intel Xeon).", "r²SCAN single point, 4 runs (24 atoms): from 7 s (108 k-points, light settings) to 29 s (108 k-points, spin-polarised, light settings) on 16 vCPUs, summing to 55 s.", "r²SCAN relaxation (24 atoms, 126 k-points, 5 steps): 13 s on 16 vCPUs (AMD EPYC).", "r²SCAN single point with band energies (24 atoms, 126 k-points, bands at 130 k-points): 50 s on 16 vCPUs (Intel Xeon).", "Together these used 35 vCPU-minutes."]}}